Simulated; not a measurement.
{"formula": "Ta2NiZn3", "space_group": "P6_3/mmc", "property": "optical response and colour of a metal", "method": {"name": "r²SCAN", "program": "dft", "known_error": "In our tests on 21 metals, its reflectance near 633 nm missed the measured one by 4 percentage points in the median, but by 19 to 28 in copper, TiN and AuAl₂, and in an earlier test by 38 in VN."}, "notes": ["The spectrum is that of independent particles, without local fields or spin–orbit coupling. The free electrons' damping isn't calculated, but taken as 0.1 eV. The transitions between bands are smeared by 0.1 eV, and their lifetimes, which would smooth peaks and dips, are left out.", "A reflectance is a flat surface's at normal incidence, and the colour is that of its mirror reflection in daylight. They and ε are means over polarisations. The film is free-standing and has that mean ε, and the sunlight is AM1.5G. The sphere is far smaller than the wavelength, and a value for a range is a mean over photon energy.", "These are the figures of the magnetic order that is given, and can change much with that order. The plasma energy and colour can be far off if the moments are false.", "The lowest plasmon is taken as the first energy at which ε₁ rises through zero with an ε₂ under 2, or under 5 if that zero is sharp. The strongest peak of energy loss can lie far higher. Over 8 eV ε₁ often grazes zero, so the plasmon can be many eV wide, and another zero could have counted. Its energy hasn't been tested against measurement."], "caution": "The crystal's structure or ground state is in some doubt; see the notes after the results.", "structure": {"cell": {"a": 4.944, "c": 7.964}, "sites": [["Ta", "4f", "1/3", "2/3", 0.0628], ["Ni", "2a", 0, 0, 0], ["Zn", "6h", 0.8316, 0.6632, 0.25]], "relaxed_in": "r²SCAN", "starting_structure": "a calculated one from the Alexandria database"}, "values": {"unscreened_plasma_energy_of_free_electrons_eV": 3.19, "least_unscreened_plasma_energy_over_polarisations_eV": 3.07, "polarisation_of_plasmon_and_onset": "none, as they are those of the mean ε", "lowest_plasmon_eV": 17.93, "interband_onset_eV": null, "reflectance_percent": {"450 nm": 49, "550 nm": 50, "633 nm": 55, "650 nm": 55}, "permittivity_at_633_nm": {"ε1": -1.8, "ε2": 19}, "interband_ε2": {"0.5 eV": 79, "0.75 eV": 61, "1 eV": 51, "1.25 eV": 36, "1.5 eV": 26, "2 eV": 18, "3 eV": 13, "5 eV": 7.5}, "plasmonic_quality_−ε1/ε2_at_633_nm": 0.09, "colour_CIELAB": {"L*": 77, "a*": 2, "b*": 2, "C*": 2}, "sunlight_absorbed_by_an_opaque_piece_percent": 41, "daylight_through_a_10_nm_film_percent": 26, "width_of_hyperbolic_range_eV": 0.0, "absorption_of_a_small_sphere_in_water_um2_per_um3": {"400 to 700 nm": 16, "700 to 1350 nm": 4.8}, "mean_interband_ε2_from_800_to_2500_nm": 49}, "ground_state": {"method": "r²SCAN", "program": "dft", "energy_above_hull_meV_per_atom": 40, "magnetic_order": "ferromagnetic"}, "notes_on_the_results": {"notes": ["The free electrons' plasma energy is 3.19 eV (3.1 across c and 3.4 along c). The mean ε₁ first rises through zero at 2.23 eV, but with an ε₂ of 16 that is too damped to count as a plasmon. The lowest zero that is sharp, or has little loss, is the plasmon at 17.93 eV. By axis, the lowest plasmons are: none under 8 eV (a zero at 0.51 eV is too damped) across c and 5.69 eV (a zero at 0.39 eV is too damped) along c.", "Up to 8 eV, the mean ε₂ of the transitions between bands has a local peak of 9.9 at 7.1 eV. It is already over 1 at 0.3 eV, the lowest energy that is looked at, so no onset is given. A clear window, in which it stays under 1 just above the plasmon, is looked for only where the plasmon lies under 5 eV.", "At 633 nm, by axis, ε is 0.33 + 18i across c and −6.0 + 19i along c. Depending on the polarisation, it reflects 52% across c and 60% along c, a contrast of 8 points.", "The absorption of a small sphere of it in water has no strong, clear peak between 0.5 and 5 eV, but rises to 67 μm² per μm³ by 5 eV. The sphere's plasmon needs ε₁ near −3.5 and a small ε₂.", "From 2.67 eV to 3.44 eV, ε₁ is negative for one polarisation and positive for another, and that is the widest of several such stretches. But to count as hyperbolic it has to be larger in size than ε₂ in both, and no such range is 0.05 eV wide. Within that stretch it comes nearest at 2.84 eV, where ε is 0.71 + 14i across c and −2.4 + 12i along c.", "The remaining notes are on the crystal's structure and ground state.", "DFT often gives a metal weak moments that the real one lacks, so this one's may not be real."]}, "run_times": {"this_property": ["r²SCAN single point with independent-particle optics (12 atoms, 800 k-points, 167 bands, k·p interpolation between the k-points, spin-polarised): 65 s on 16 vCPUs (AMD EPYC)."]}}